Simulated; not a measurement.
{"formula": "MoNi6Au", "space_group": "P4/mmm", "property": "Mössbauer parameters", "of": {"nucleus": "197Au"}, "method": {"name": "r²SCAN", "program": "dft", "known_error": "Those of linear gold(I) were 11 to 38% too small, and those of square-planar gold(III) up to 1.9 mm/s off, most of all where the measured one is near zero. These runs use the DFT code's usual PAW data, as the ground state did."}, "notes": ["The hyperfine field rests on the calculated magnetic order, leaves out its orbital and dipolar parts, which can be as large, and isn't given as a value. It has hardly been tested at this nucleus, and may be several times off.", "Spin–orbit coupling is left out, which can move the gradients at and beside Au. In our tests it moved some heavy elements' by next to nothing, and Bi's in Bi₂Se₃ by over half.", "The gradients are those of the magnetic state, whose order, uneven filling of the orbitals or slight distortion can give a site a gradient or an asymmetry that the structure's symmetry forbids.", "The line was fitted to shifts from −1.47 to +2.45 mm/s, so one outside that range may be further off."], "caution": "Some of these results are doubtful; see the notes after them.", "values": {"sites": {"Au": {"isomer_shift_mm_per_s": null, "quadrupole_splitting_mm_per_s": 0.11, "contact_hyperfine_field_T": null}}}, "structure": {"cell": {"a": 3.621, "c": 7.245}, "sites": [["Mo", "1a", 0, 0, 0], ["Ni", "1c", 0.5, 0.5, 0], ["Ni", "1d", 0.5, 0.5, 0.5], ["Ni", "4i", 0, 0.5, 0.2372], ["Au", "1b", 0, 0, 0.5]], "relaxed_in": "r²SCAN", "starting_structure": "a guess, made by putting other elements into a known structure and scaling its cell"}, "ground_state": {"method": "r²SCAN", "program": "dft", "energy_above_hull_meV_per_atom": 47, "magnetic_order": "antiferromagnetic", "kind_of_order_is_decided_in_this_method": false}, "notes_on_the_results": {"notes": ["The parameters are for atoms at rest. Velocities are for the γ ray of 77.3 keV. The splitting has the sign of eQVzz, for the ground level's tabulated quadrupole moment Q of +547 mb (Stone, IAEA, INDC(NDS)-0833, 2021).", "At Au the isomer shift comes out as +3.38 mm/s.", "At Au, a coarser mesh of k-points changes the quadrupole splitting by 0.04 mm/s.", "So its gradient, in 10²¹ V/m², isn't given as a value: Vzz = +1.03 along c and η = 0.", "At Au the calculation gives a contact hyperfine field of size 17.2 T.", "By Löwdin's projections in the DFT code, Au's d orbitals hold 9.68 electrons, and dxy + dx²−y² − (dxz + dyz)/2 − dz² is −0.01, with z along the axis of Vzz. These counts move charge from anions to cations, so they compare only between sites with like neighbours, and to about 0.03 electron. A positive imbalance makes Vzz more positive, but uneven p orbitals, which aren't counted, often outweigh it.", "The isomer shift is against a source in Pt, from the density at the nucleus by a straight line that is fitted to the measured shifts of 12 sites. It misses those by nearly a fifth of their range, so the shift isn't given as a value.", "The remaining notes are on the crystal's structure and ground state.", "The magnetic order is undecided, since the lowest states are too close to rank with confidence. DFT often gives a metal weak moments that the real one lacks, so this one's may not be real."]}, "run_times": {"this_property": ["r²SCAN single point with electric field gradients (16 atoms, 972 k-points, spin-polarised): 2.7 min on 16 vCPUs (Intel Xeon).", "r²SCAN single point with electric field gradients on a coarser k-mesh as a check (16 atoms, 484 k-points, spin-polarised): 2.4 min on 4 vCPUs (Intel Xeon).", "r²SCAN single point (16 atoms, 484 k-points, spin-polarised): 46 s on 16 vCPUs (AMD EPYC).", "Together these used 65 vCPU-minutes."]}}